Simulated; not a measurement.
{"formula": "Lu2WO6", "space_group": "P2/c", "property": "point defect", "of": {"defect": "W on Lu's site", "site": ["Lu", "4g", 0.2963, 0.3167, 0.9213]}, "method": {"name": "r²SCAN supercell at one k-point, searched from several starting structures in PBEsol, relaxed in VASP, given its energies by single points in our DFT code, corrected for its size, and set against HSE06's band edges", "program": "VASP 6.6.1 for the supercells' structures, with our DFT code for their energies, our DFT code for the band edges and the permittivity, and pydefect 0.10.1 for the correction", "known_error": "This sort of defect wasn't checked systematically, but donors' levels deeper than 0.1 eV were 0.4 eV from measured ones on average, and anion vacancies' 0.6 eV; formation energies were 0.5 eV off for Schottky and Frenkel pairs, nearly all in halides, and a like calculation of neutral oxygen vacancies was 0.8 eV off. All those tests but the oxygen vacancies' had VASP's energies for the supercells, and not our DFT code's. The cells weren't relaxed again in our DFT code, which would usually change the energies only slightly. A capture's relaxation and emission peak are more sensitive to that."}, "notes": ["Where W has a partly filled d or f shell, its levels are less sure, since r²SCAN misplaces such a shell.", "The remaining notes are on the crystal's structure and ground state.", "In a wide-gap oxide of Ti, V, Nb, Ta, Mo or W, the gap in r²SCAN is typically 0 to 15% below the measured edge of absorption, by our tests.", "With spin–orbit coupling a gap in r²SCAN is usually too narrow, so it needn't be nearer the real one than the gap without."], "caution": "Some of these results are doubtful; see the notes after them.", "structure": {"cell": {"a": 7.536, "b": 5.258, "c": 11.195, "beta": 104.74}, "sites": [["Lu", "2e", 0, 0.1833, 0.25], ["Lu", "2f", 0.5, 0.2395, 0.25], ["Lu", "4g", 0.2963, 0.3167, 0.9213], ["W", "4g", 0.2213, 0.2438, 0.6132], ["O", "4g", 0.012, 0.142, 0.8863], ["O", "4g", 0.1326, 0.3466, 0.4499], ["O", "4g", 0.2105, 0.4827, 0.2291], ["O", "4g", 0.2894, 0.036, 0.7744], ["O", "4g", 0.3476, 0.0332, 0.0696], ["O", "4g", 0.4396, 0.4588, 0.604]], "relaxed_in": "r²SCAN", "starting_structure": "a measured one from the Crystallography Open Database"}, "values": {"host_band_gap_eV": 4.71, "stable_charges": [3, 2, 1, 0], "further_charges_may_be_stable": true, "transition_levels": [{"charges": "+3/+2", "above_valence_band_eV": 3.34, "below_conduction_band_eV": 1.37}, {"charges": "+2/+1", "above_valence_band_eV": 3.44, "below_conduction_band_eV": 1.27}, {"charges": "+1/0", "above_valence_band_eV": 4.04, "below_conduction_band_eV": 0.67}], "formation_energy_with_fermi_level_at_valence_band_top_eV": {"+3": -9.17, "+2": -5.83, "+1": -2.4, "0": 1.65}, "formation_energy_with_fermi_level_in_mid_gap_eV": -2.11, "growth_for_these_energies": {"favours_the_defect": "most", "chemical_potentials_from_elements_at_0_K_eV": {"W": 0.0, "Lu": -5.31}, "in_equilibrium_with": ["solid WO₂ from the Materials Project"]}, "opposite_growth": {"chemical_potentials_from_elements_at_0_K_eV": {"W": -6.85, "Lu": -8.05}, "in_equilibrium_with": ["O₂ gas at 1000 K and 1 bar", "solid Lu₆WO₁₂ from the Materials Project"], "adds_to_formation_energy_eV": 4.12}, "unpaired_electrons": {"+3": 0, "+2": 1, "+1": 2, "0": 1}, "capture_of_a_carrier": {"charge_before": 2, "captures": "hole", "zero_phonon_line_eV": 3.34, "relaxation_energy_eV": 0.96, "mean_phonon_energy_meV": 72, "huang_rhys_factor": 13.4, "classical_barrier_to_nonradiative_capture_eV": 1.47, "emission_peak_if_radiative_eV": 2.38, "emission_width_at_300_K_eV": 0.66}}, "ground_state": {"method": "r²SCAN", "program": "our DFT code", "energy_above_hull_meV_per_atom": 0, "magnetic_order": "none"}, "notes_on_the_results": {"notes": ["Charges from +3 to −1 were calculated, in a supercell of 72 atoms whose images lie 9.2 Å apart. There, at one mean-value k-point, away from Γ, VASP relaxed 21 defect structures with PBEsol, and then, with r²SCAN, the best at each charge that the defect held. A relaxation stops, often at its first step in the second functional, once it is predicted to gain under 4 meV more in the first or 8 meV in the second, and that gain is counted. One that runs out of steps may have up to 50 meV left. The size correction (after Kumagai and Oba) uses a static permittivity of 16 to 29 by axis. Of three sites it is on the one that is lowest at a charge of +3, by 0.75 and 1.84 eV in PBEsol. Its other charges were started only there, and on another site its levels may differ.", "Aligned by the mean electrostatic potential, HSE06's valence-band top lies 0.84 eV below r²SCAN's, and its conduction-band bottom 0.44 eV above r²SCAN's, whose gap is 3.43 eV with the supercell's settings. These values leave out spin–orbit coupling, which narrows the ground state's gap by 0.16 eV. Unless it is said below, a deep level stays put while those edges move, so its depth changes by that edge's shift.", "The formation energies and levels are from single points in our DFT code with r²SCAN, at the same k-point, on the structures that VASP relaxed: the perfect cell's and the defect's at charges of +3, +2, +1, 0 and −1. The elements' energies are our DFT code's too, as the chemical potentials are. The structures, the spins, the orbitals that decide which states count and the relaxation that follows a capture are VASP's. So are r²SCAN's own gap and band edges above.", "At a charge of +3, it has 7 O at 1.87 to 2.22 Å, where Lu had 7 O at 2.19 to 2.37 Å. At a charge of +2, with one unpaired electron and 71% of the atoms' spin on one W, it has 7 O at 1.95 to 2.21 Å, where Lu had 7 O at 2.19 to 2.37 Å. At a charge of +1, with two unpaired electrons and 74% of the atoms' spin on one W, it has 7 O at 2.02 to 2.21 Å, where Lu had 7 O at 2.19 to 2.37 Å. At a charge of 0, with one unpaired electron and 83% of the atoms' spin on two W, it has 7 O at 2.04 to 2.20 Å, where Lu had 7 O at 2.19 to 2.37 Å. At a charge of −1, it has 7 O at 2.02 to 2.22 Å, where Lu had 7 O at 2.19 to 2.37 Å.", "At a charge of +2 the defect can capture a hole from the valence-band top, which frees 3.34 eV. The atoms then move, by 2.1 amu^½ Å in mass-weighted distance, and give 0.96 eV to phonons, so the emission peaks at 2.38 eV. Of that relaxation, 0.45 eV is the correction for the cell's size, mostly for the ions' polarisation beyond it. The motion and its forces are only those within the cell. By the forces that set off that motion, the phonons' mean energy is 72 meV, and so the Huang–Rhys factor is 13. That makes the band 0.62 eV wide at half its height in the cold, and 0.66 eV at 300 K. The two states' parabolas cross 1.5 eV up, which is the classical barrier to capture without light. Any error in HSE06's gap passes into these energies. Stiff modes rule the phonons' mean energy, so the Huang–Rhys factor is a lower bound. This isn't the light of a transition within W's own d or f shells, which wasn't calculated. In our tests in GaN, this method's emission peaks were 0.15 to 0.9 eV too low.", "At a charge of −1, but for the move of the conduction-band bottom to HSE06's, electrons are bound hardly more deeply than in the perfect crystal, if at all, and may lie on the host. So that charge isn't counted. Whether a charge more negative than 0 is stable isn't known, since that turns on an energy that this method can't give.", "These numbers aren't settled, and are only for information. With the Fermi level at the valence-band top, the formation energy came out at 6.33 eV at a charge of −1. Counted from the valence-band top, the runs put the level (0/−1) at 4.68 eV.", "O₂ is taken as no richer than at 1000 K and 1 bar, and all else is at 0 K. With the Fermi level less than 3.06 eV above the valence-band top its energy is below zero, so it would form until it had pushed the Fermi level back.", "The charge +2 is stable by only 0.05 eV, which is within this method's error, so it may not be stable at all. Each charge's spin was chosen at a k-point that splits degenerate levels, and in PBEsol unless another came close there, so a higher one may be the true one. Only the nearest neighbours are listed, so longer bonds may be left out. In such a compound of W, HSE06's gap may be too wide as well as too narrow, and the levels' depths err with it. The edges' error also passes into the formation energies of charged states, and of those with a shallow or localised carrier.", "The remaining notes are on the crystal's structure and ground state.", "Learned potentials relaxed some other structures of this formula and put them higher, and DFT didn't calculate them, so one may still be lower.", "The ground state's band edges weren't searched for again with spin–orbit coupling, so its gap with that may be too wide."]}, "run_times": {"this_property": ["Our DFT code, r²SCAN single point, 7 runs: from 20 s (72 atoms, 1 k-point, charged cell) to 84 s (72 atoms, 1 k-point, spin-polarised) on 4 vCPUs (Intel Xeon), summing to 5.8 min.", "Our DFT code, HSE06 single point with band energies (36 atoms, 12 k-points, bands at 3 k-points): 3.9 min on 16 vCPUs (AMD EPYC).", "Our DFT code, r²SCAN single point with band energies (36 atoms, 50 k-points, bands at 4 k-points): 32 s on 4 vCPUs (Intel Xeon 6975P-C).", "Our DFT code, r²SCAN DFPT Γ-point phonons, permittivity and Born charges with their ground state (36 atoms, 24 k-points, further k-points of its own for the field's response): 1.8 min on 16 vCPUs (AMD EPYC).", "pydefect, finite-size charge corrections, 24 runs: 2 to 3 s each on 4 vCPUs (AMD EPYC), summing to 56 s.", "Its runs, timed or not, include those on the perfect crystal, and any on an element, but not those behind its hull of competing phases."]}}